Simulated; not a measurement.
{"formula": "Dy2CoSi2", "space_group": "C2/m", "property": "orbital make-up of the electronic states", "method": {"name": "r²SCAN, with Löwdin's projections of the states", "program": "our DFT code", "known_error": "In our tests on 61 crystals, our DFT code and VASP agreed within 0.05 eV on a centre and 1 point on a share nine times in ten, but another choice of orbitals often changes a share by 10 to 60% of itself, and typically moves a centre by 0.1 eV, or by 0.3 for an early metal's d and 0.7 for a metal's p."}, "notes": ["Our DFT code projects the states on free atoms' orbitals, made orthogonal by Löwdin's method, and our own script averages over energy, so counts and shares are approximate.", "A shell's centre is the mean energy of the middle 80% of its filled states, over all its element's atoms, and its marks are the means around their 10% and 90% points. Its count includes its share of the bonds, so a formally empty shell has one too.", "Energies are from the Fermi level, and states are counted down to −12 eV, or −17 for Dy 5d and Si 3p. A shell may have gaps between its marks, so its centre is a mean and needn't be a level. Weight in a distant band can pull a mark far out, and the centre too.", "Densities of states are of both spins, and are converged to about 5%, except beside narrow peaks and in dips. Those at the Fermi level are averaged over about 0.1 eV, so beside a steep edge they take in its tail.", "The rest of the states lies in shells that aren't named, such as most elements' outer s, or in no orbital, as between the atoms. Most metals' empty p shells aren't projected on, so their neighbours' counts and shares take in part of that weight.", "The d shell of Dy is wide enough to take in part of the neighbours' states, so its weight in the filled states and at the Fermi level can be too high.", "The remaining notes are on the crystal's structure and ground state.", "Dy is calculated as trivalent, with its 4f electrons held in the core, so their moment and levels are left out. Its PAW file is pslibrary's, regenerated with an added f projector that was set by agreement with VASP.", "r²SCAN puts the magnetic metals Cr, Fe and Co too low in energy beside many of their compounds, so one that has been made can seem unstable, most of all where that element is among its competing phases.", "r²SCAN can give a metal moments that are too large, or that the real one lacks, and can choose the wrong order."], "caution": "The crystal's structure or ground state is in some doubt; see the notes after the results.", "values": {"filled_shells": {"Dy 5d": {"electrons_per_atom": 2.2, "centre_eV": -2.31, "lower_mark_eV": -7.0, "upper_mark_eV": -0.3}, "Co 3d": {"electrons_per_atom": 7.9, "centre_eV": -1.9, "lower_mark_eV": -3.4, "upper_mark_eV": -0.6}, "Si 3p": {"electrons_per_atom": 3.0, "centre_eV": -2.79, "lower_mark_eV": -5.2, "upper_mark_eV": -0.9}}, "states_at_the_fermi_level_per_eV_per_atom": 0.48, "mean_states_per_eV_per_atom_in_ranges_from_the_fermi_level": {"−1.5 to 0 eV": 0.85, "−0.3 to 0 eV": 0.6, "0 to 0.3 eV": 0.39, "0 to 1.5 eV": 0.51}, "shares_at_the_fermi_level_percent": {"Dy 5d": 52, "Co 3d": 25, "Si 3p": 15, "the rest": 8}, "states_at_the_fermi_level_per_eV_per_atom_of_its_element": {"Dy 5d": 0.62, "Co 3d": 0.61, "Si 3p": 0.18}}, "structure": {"cell": {"a": 10.376, "b": 4.144, "c": 9.977, "beta": 119.26}, "sites": [["Dy", "4i", 0.0018, 0, 0.3285], ["Dy", "4i", 0.188, 0, 0.1023], ["Co", "4i", 0.2724, 0, 0.6262], ["Si", "4i", 0.3464, 0, 0.4347], ["Si", "4i", 0.4989, 0, 0.1262]], "relaxed_in": "r²SCAN", "starting_structure": "a measured one from the Crystallography Open Database"}, "ground_state": {"method": "r²SCAN", "program": "our DFT code", "energy_above_hull_meV_per_atom": 24, "magnetic_order_without_4f_moments": "antiferromagnetic"}, "notes_on_the_results": {"notes": ["Within 1.5 eV of the Fermi level the density of states, per eV and atom and averaged over about 0.1 eV, is highest (1.27) at −1.00 eV. Within 1.5 eV of the Fermi level it is lowest (0.37) at +0.25 eV.", "The remaining notes are on the crystal's structure and ground state.", "In its magnetic order, a distortion shifts atoms by up to 0.01 Å, which is averaged out in the structure that is given."]}, "run_times": {"this_property": ["Our DFT code, r²SCAN single point with density of states (40 atoms, 108 k-points, 448-point k-mesh for the density of states, spin-polarised): 13 min on 16 vCPUs (AMD EPYC)."]}}